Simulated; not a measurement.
{"formula": "In2Se3", "space_group": "C2/m", "property": "one free layer's structure and bands, and the energy to peel it off the crystal", "method": {"name": "r²SCAN+rVV10, with HSE06 for the gap that is marked so", "program": "dft", "known_error": "In our tests its exfoliation energies lay within the wide scatter of measurements for three crystals and 35% under the one measurement for a fourth, the gaps of 11 monolayers were on average a fifth narrower than tunnelling spectra give on a substrate (which itself narrows them), and the ionisation energies of three dichalcogenides were within 0.15 eV of the usual values on a substrate, so that with the narrow gaps their affinities came out 0.4 to 0.6 eV too large, while wide-gap BN's ionisation energy was 1.5 eV too small. Those tests were all without HSE06."}, "notes": ["Here k is in the reciprocal vectors of the layer's cell.", "The layer's values leave out spin–orbit coupling.", "The shortest contact between the crystal's layers is Se–Se.", "The layer was relaxed with about 14 Å of vacuum between its images, keeping its symmetry, and wasn't tested for distortions or unstable vibrations. Its cell is converged to about 0.3% by its stress, with any steps made between relaxations in fixed cells.", "The space group and the ground state are the bulk crystal's, as are the sizes of the errors in the later notes, though their warnings about the method hold for the layer too."], "caution": "Some of these results are doubtful; see the notes after them.", "values": {"exfoliation_energy_meV_per_Å2": 20.0, "exfoliation_energy_meV_per_atom": 54, "layer_band_gap_eV": 1.24, "layer_gap_is_direct": false, "layer_least_direct_gap_eV": 1.44, "layer_valence_top_at": "a point near k = (0.4, −0.2)", "layer_conduction_bottom_at": "Γ", "layer_band_gap_hse06_eV": 1.73, "layer_ionisation_energy_eV": 6.45, "layer_electron_affinity_eV": 5.21, "layer_magnetic_order": "none", "layer_thickness_between_outermost_nuclei_Å": 9.16, "layer_strain_when_freed_percent": {"least": -0.4, "greatest": -0.2}, "layer_spacing_in_the_crystal_Å": 10.61, "shortest_contact_between_layers_Å": 3.71}, "structure": {"free_layer": {"layer_group_in_its_standard_setting": "c2/m11", "cell": {"a": 3.961, "b": 7.043, "gamma": 106.33}, "columns": ["element", "x", "y", "height_Å"], "atoms": [["In", 0.9435, 0.887, -3.306], ["In", 0.6682, 0.3363, -1.198], ["In", 0.3318, 0.6637, 1.198], ["In", 0.0565, 0.113, 3.306], ["Se", 0.3807, 0.7615, -4.58], ["Se", 0.1357, 0.2713, -2.91], ["Se", 0.8633, 0.7266, -0.761], ["Se", 0.1367, 0.2734, 0.761], ["Se", 0.8643, 0.7287, 2.91], ["Se", 0.6193, 0.2385, 4.58]], "relaxed_in": "r²SCAN+rVV10"}, "bulk_crystal": {"cell": {"a": 13.547, "b": 3.975, "c": 10.631, "beta": 93.9}, "sites": [["In", "4i", 0.0727, 0, 0.311], ["In", "4i", 0.3386, 0, 0.1126], ["Se", "4i", 0.1208, 0, 0.7263], ["Se", "4i", 0.1413, 0, 0.0725], ["Se", "4i", 0.355, 0, 0.571]], "relaxed_in": "r²SCAN+rVV10", "starting_structure": "a calculated one from the Alexandria database"}}, "ground_state": {"method": "r²SCAN+rVV10", "program": "dft", "energy_above_hull_meV_per_atom": 85, "magnetic_order": "none"}, "notes_on_the_results": {"notes": ["Where the edges lie is less sure than the gap, since other valleys may come close.", "In HSE06, by the DFT code, at the same positions and without spin–orbit coupling, the layer's gap is 1.73 eV, indirect by 0.17 eV. The crystal's gap in HSE06 is 0.91 eV.", "The remaining notes are on the crystal's structure and ground state.", "The crystal lies 85 meV per atom above another structure of this formula, one built by analogy with a form of In₂S₃, in space group I4_1/amd.", "Another structure of this formula, a measured one (COD 2106380) in space group P6_1, lies 81 meV per atom below the crystal.", "In r²SCAN+rVV10, a gap as narrow as this crystal's is often half the real one, or less."]}, "run_times": {"this_property": ["r²SCAN+rVV10 single point, 9 runs (10 atoms): from 8 s to 23 s (both of those: 256 k-points) on 16 vCPUs, summing to 2.2 min.", "r²SCAN+rVV10 single point (10 atoms, 36 k-points, cell with vacuum): 17 s on 4 vCPUs (Intel Xeon).", "r²SCAN+rVV10 relaxation in a fixed cell, 4 runs (10 atoms, 64 k-points, cell with vacuum): from 13 s (4 steps) to 17 s (5 steps) on 16 vCPUs, summing to 60 s.", "r²SCAN+rVV10 single point with band energies, 2 runs (10 atoms, 36 k-points, cell with vacuum): 9 s (bands at 19 k-points) and 11 s (bands at 55 k-points) on 16 vCPUs (AMD EPYC).", "HSE06 single point with band energies (10 atoms, 20 k-points, bands at 2 k-points, cell with vacuum): 18 s on 32 vCPUs (AMD EPYC).", "HSE06 single point with band energies (10 atoms, 60 k-points, bands at 2 k-points): 34 s on 16 vCPUs (Intel Xeon).", "Together these used 76 vCPU-minutes."]}}